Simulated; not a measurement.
{"formula": "MgAl2O4", "space_group": "Pnma", "property": "band gap under pressure", "method": {"name": "r²SCAN, from cells of slightly less and more volume with the shape and atoms relaxed, at 0 K", "program": "dft", "known_error": "In our tests of r²SCAN on nine mostly stiff crystals without moments, the gap's dE/d ln V was on average 1.0 eV from the measured one and its dE/dP 7 meV per GPa, though a soft crystal's error per GPa can be many times that."}, "notes": ["The remaining notes are on the crystal's structure and ground state.", "The measured crystal that matches it was made under high pressure, and may be only metastable at normal pressure.", "A real form can lie above another if it is made at high pressure or temperature. DFT can also misrank two forms, as r²SCAN puts rutile above anatase, and hcp Co above bcc.", "The gap in r²SCAN is typically 20 to 30% too narrow, by our tests."], "structure": {"cell": {"a": 8.661, "b": 2.784, "c": 9.932}, "sites": [["Mg", "4c", 0.2451, 0.25, 0.1524], ["Al", "4c", 0.0585, 0.25, 0.3834], ["Al", "4c", 0.0868, 0.25, 0.8967], ["O", "4c", 0.0883, 0.25, 0.5706], ["O", "4c", 0.2992, 0.25, 0.8315], ["O", "4c", 0.3799, 0.25, 0.5292], ["O", "4c", 0.4638, 0.25, 0.2838]], "relaxed_in": "r²SCAN", "starting_structure": "a measured one from the Crystallography Open Database"}, "values": {"gap_slope_with_pressure_meV_per_GPa": 53.1, "gap_slope_with_log_volume_eV": -11.4, "least_direct_gap_slope_with_log_volume_eV": -11.4, "hydrostatic_bulk_modulus_GPa": 215}, "measured": ["Measured: bulk modulus 213 GPa (calcium ferrite type, pressure derivative fixed to 4).", "Measured: bulk modulus 213 GPa (calcium ferrite type, equation-of-state fit, K' fixed to 4)."], "ground_state": {"method": "r²SCAN", "program": "dft", "energy_above_hull_meV_per_atom": 90, "band_gap_eV": 6.24, "magnetic_order": "none"}, "notes_on_the_results": {"notes": ["With 2% less and more volume (steps of 0.02 in ln V), and the shape and atoms relaxed, the pressure changes by +4.49 and −4.13 GPa, which is a bulk modulus of 215 GPa. Each 1% of volume changes a by 0.40%, b by 0.30% and c by 0.29%.", "The r²SCAN gap changes by +231 meV when squeezed and by −227 meV when stretched, so dE/d ln V is −11.45 eV and dE/dP is 53.1 meV per GPa.", "The gap stays direct, so the least direct gap has nearly the same slope.", "The remaining notes are on the crystal's structure and ground state.", "The crystal lies 90 meV per atom above another structure of this formula, a measured one (COD 9005807) in space group Fd-3m."]}, "run_times": {"this_property": ["r²SCAN relaxation in a fixed cell, 6 runs (28 atoms, 162 k-points): from 12 s (3 steps) to 54 s (6 steps) on 16 vCPUs, summing to 2.9 min.", "r²SCAN single point with band energies, 3 runs (28 atoms, 40 k-points): from 4 s (bands at 60 k-points) to 5 s (bands at 64 k-points) on 16 vCPUs (AMD EPYC), summing to 14 s.", "Together these used 50 vCPU-minutes."]}}